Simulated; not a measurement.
{"formula": "La12Co6Au", "space_group": "Im-3", "property": "magnetocrystalline anisotropy and orbital moments", "method": {"name": "r²SCAN with spin–orbit coupling, in the projected form, by second variation, summed by tetrahedra", "program": "dft", "known_error": "On 20 ferromagnetic metals in our tests, given their measured structures and orders, it had the measured easy direction for 16 and the anisotropy constant within a factor of two for 10, but another order can reverse its sign. r²SCAN has no unique form for spins that can tilt. On 60 random magnets with small cells, in the DFT code but with smearing, older PAW data and coarser k-meshes, the spin–orbit part in its multicollinear form, which we trust less, differed from the projected form's by a median of 21%, and had the other sign for 6. In the projected form, second variation came within 10% of self-consistent runs for 56 of the 58 of those that had both."}, "notes": ["In the calculated order, spins are parallel out to 2.28 Å, and opposed in 2/3 of the Co–Co pairs at 4.07 Å. The real crystal's pattern can be another.", "With so heavy an element, second variation can be a third off a self-consistent result.", "The anisotropy is for 0 K, and includes the dipolar energy. We haven't tested the orbital moments against measurements.", "The remaining notes are on the crystal's structure and ground state.", "r²SCAN puts the magnetic metals Cr, Fe and Co too low in energy beside many of their compounds, so one that has been made can seem unstable, most of all where that element is among its competing phases.", "r²SCAN can give a metal moments that are too large, or that the real one lacks, and can choose the wrong order."], "caution": "The crystal's structure or ground state is in some doubt; see the notes after the results.", "values": {"anisotropy_constant_MJ_per_m3": 0.098, "anisotropy_energy_meV_per_magnetic_atom": 0.052, "easy_axis": "c", "hard_axis": "b", "direction_is_clear_of_the_k_point_error": true, "orbital_moments_μB": {"spins along c": {"La": -0.005, "Co": 0.043, "Au": -0.009}, "spins along a": {"La": -0.004, "Co": 0.044, "Au": 0.0}}}, "structure": {"cell": {"a": 10.1}, "sites": [["La", "24g", 0, 0.1913, 0.3077], ["Co", "12e", 0.1128, 0, 0.5], ["Au", "2a", 0, 0, 0]], "relaxed_in": "r²SCAN", "starting_structure": "a calculated one from the Alexandria database"}, "ground_state": {"method": "r²SCAN", "program": "dft", "energy_above_hull_meV_per_atom": 80, "magnetic_order": "ferrimagnetic", "kind_of_order_is_decided_in_this_method": false}, "notes_on_the_results": {"notes": ["Spin–orbit coupling is added to the collinear state by second variation. In r²SCAN the spin moments within atomic spheres are La 0.00 and −0.07; Co 0.92, 0.88 and −0.96 μB.", "The easiest direction is c. Spins along a cost 0.052 meV per magnetic atom more, and along b, the hardest, 0.244. The barrier between the first two is K = 0.098 MJ/m³, to within about 0.038 from the k-points and how they are summed. The order has less symmetry than the crystal, and these directions are for one of its domains.", "In meV per magnetic atom, the energy along a less that along c is made of +0.048 from spin–orbit coupling in second variation with smearing, +0.004 from removing the smearing and +0.000 from the dipolar fields between the atoms (without a sample's shape). Half the change in each element's spin–orbit energy is La +0.005, Co +0.040, Au −0.006. That splits what two elements cause together equally between them, and would add up to the first part if second order were exact.", "Orbital moments are means over a site's atoms, projected on orthogonalised (Löwdin) atomic orbitals, in second variation, and positive where parallel to the atom's spin.", "The dipolar part is summed over the spin density of the run without spin–orbit coupling. It leaves out each atom's field on itself, taking an atom to be all the points that lie nearest to it.", "In its projected form, r²SCAN sees the spin density only along the direction that is being tested, so a tilt of the spins away from that direction has no exchange field.", "The finest k-mesh has 1,000 points. The directions' energies are summed on it by tetrahedra, which have no smearing but converge more slowly with the k-mesh. The density, the spin and orbital moments and the elements' shares have a Gaussian smearing of 0.1 eV. The PAW data and the cutoff, of 561 eV, are the defaults of the DFT code.", "The remaining notes are on the crystal's structure and ground state.", "The magnetic order is undecided, since the lowest states are too close to rank with confidence.", "A non-collinear magnetic order, of which none was calculated, is likely to be lower."]}, "run_times": {"this_property": ["r²SCAN single point (19 atoms, 5×5×5 k-mesh, spin-polarised): 2.5 min on 8 vCPUs (Intel Xeon).", "NumPy and SciPy, dipolar sum over the spin density: 33 s on 8 vCPUs (Intel Xeon).", "r²SCAN single point with force-theorem magnetic anisotropy, continued from the converged state (19 atoms, 5×5×5 k-mesh, 10×10×10 k-mesh for the non-self-consistent bands, spin-polarised): 24 min on 8 vCPUs (Intel Xeon).", "Together these used 3.6 vCPU-hours."]}}